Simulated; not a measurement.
{"formula": "Y4SiAs2Se", "space_group": "I-4m2", "property": "band gap", "method": {"name": "HSE06, without phonons or spin–orbit coupling", "program": "dft", "known_error": "In our tests HSE06 closed several narrow gaps, of up to 0.3 eV, and an optical one of 0.75 eV. A zero can also be false where the real crystal has a lower symmetry."}, "notes": ["The calculation keeps the crystal's symmetry, so it could miss a gap that needs orbitals or charges to order, or atoms to pair."], "structure": {"cell": {"a": 5.816, "c": 11.648}, "sites": [["Y", "4e", 0, 0, 0.2487], ["Y", "4f", 0, 0.5, 0.0038], ["Si", "2a", 0, 0, 0], ["As", "2b", 0, 0, 0.5], ["As", "2c", 0, 0.5, 0.25], ["Se", "2d", 0, 0.5, 0.75]], "relaxed_in": "r²SCAN", "starting_structure": "a calculated one from the Alexandria database"}, "values": {"band_gap_eV": 0.0}, "ground_state": {"method": "r²SCAN", "program": "dft", "energy_above_hull_meV_per_atom": 29, "band_gap_eV": 0.0, "magnetic_order": "none"}, "run_times": {"this_property": ["HSE06 single point with band energies (8 atoms, 75 k-points, bands at 5 k-points): 22 s on 16 vCPUs (AMD EPYC)."]}}